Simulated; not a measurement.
{"formula": "FeRhPd6", "space_group": "P4/mmm", "property": "electric field gradients and quadrupole couplings", "method": {"name": "r²SCAN", "program": "our DFT code", "known_error": "In our tests on 74 crystals, none a known magnet or with a U, 83 quadrupole couplings lay typically 10% from the measured ones, but small ones can be far off, and in four salts with nearly degenerate d orbitals Fe's Mössbauer splittings were mostly 1.6 to 3 times too large."}, "notes": ["The gradients are for atoms at rest. Vzz is the tensor's principal value of largest size. A coupling is the size of eQVzz/h, for the isotope's tabulated quadrupole moment Q (Stone, IAEA, INDC(NDS)-0833, 2021). A site's number counts its element's sites in the structure's order.", "The gradients are those of the magnetic state, whose order, uneven filling of the orbitals or slight distortion can give a site a gradient or an asymmetry that the structure's symmetry forbids. Where it makes a site's atoms differ, the largest is given. An NQR line leaves out the hyperfine field of that order, which would split it.", "The remaining notes are on the crystal's structure and ground state.", "r²SCAN puts the magnetic metals Cr, Fe and Co too low in energy beside many of their compounds, so one that has been made can seem unstable, most of all where that element is among its competing phases.", "r²SCAN can give a metal moments that are too large, or that the real one lacks, and can choose the wrong order."], "caution": "Some of these results are doubtful; see the notes after them.", "structure": {"cell": {"a": 3.878, "c": 7.754}, "sites": [["Fe", "1a", 0, 0, 0], ["Rh", "1b", 0, 0, 0.5], ["Pd", "1c", 0.5, 0.5, 0], ["Pd", "1d", 0.5, 0.5, 0.5], ["Pd", "4i", 0, 0.5, 0.2452]], "relaxed_in": "r²SCAN", "starting_structure": "a calculated one from the Alexandria database"}, "values": {"sites": {"Fe": {"Vzz_1e21_V_per_m2": -2.44, "asymmetry": 0.0}, "Rh": {"Vzz_1e21_V_per_m2": -0.52, "asymmetry": 0.0}, "Pd1": {"Vzz_1e21_V_per_m2": -2.62, "asymmetry": 0.0, "Vzz_axis": "along c", "isotope": "105Pd", "quadrupole_coupling_size_MHz": 41.9, "highest_NQR_line_MHz": 12.6}, "Pd2": {"Vzz_1e21_V_per_m2": -1.29, "asymmetry": 0.0, "Vzz_axis": "along c", "isotope": "105Pd", "quadrupole_coupling_size_MHz": 20.6, "highest_NQR_line_MHz": 6.19}, "Pd3": {"Vzz_1e21_V_per_m2": -1.4, "asymmetry": 0.31, "Vzz_axis": "at right angles to c", "isotope": "105Pd", "quadrupole_coupling_size_MHz": 22.4, "highest_NQR_line_MHz": 6.6}}}, "ground_state": {"method": "r²SCAN", "program": "our DFT code", "energy_above_hull_meV_per_atom": 68, "magnetic_order": "ferromagnetic"}, "notes_on_the_results": {"notes": ["By Löwdin's projections, Pd1's d orbitals hold 9.33 electrons, and dxy + dx²−y² − (dxz + dyz)/2 − dz² is +0.02, with z along the axis of Vzz; Pd2's d orbitals hold 9.27 electrons, and dxy + dx²−y² − (dxz + dyz)/2 − dz² is −0.05, with z along the axis of Vzz; Pd3's d orbitals hold 9.30 electrons, and dxy + dx²−y² − (dxz + dyz)/2 − dz² is 0.00, with z along the axis of Vzz. These counts move charge from anions to cations, so they compare only between sites with like neighbours, and to about 0.03 electron. A positive imbalance makes Vzz more positive, but uneven p orbitals, which aren't counted, often outweigh it.", "The gradient at Pd1, Pd2 and Pd3 is what is left of large parts that cancel. In our repeats of gradients over 0.3 × 10²¹ V/m² that passed our other checks, our DFT code's and VASP's sizes differed by over a quarter at 3 of 36 sites of Pd and 12 of 55 of Pt.", "At Fe and Rh, a coarser mesh of k-points may change the gradient by up to a quarter, or by 0.04 × 10²¹ V/m² where it is small.", "The remaining notes are on the crystal's structure and ground state.", "The ground state leaves out spin–orbit coupling, which is strong on Rh, and can change or remove the moments, and with them the order and any gap."]}, "run_times": {"this_property": ["Our DFT code, r²SCAN single point with electric field gradients, 2 runs (8 atoms, spin-polarised): 45 s (1,536 k-points) and 82 s (3,388 k-points) on 16 vCPUs (AMD EPYC).", "Our DFT code, r²SCAN single point (8 atoms, 784 k-points, spin-polarised): 76 s on 4 vCPUs (AMD EPYC).", "Together these used 39 vCPU-minutes."]}}